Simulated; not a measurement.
{"formula": "ZnNiF4", "space_group": "Cmmm", "property": "band gap", "method": {"name": "HSE06, without phonons or spin–orbit coupling", "program": "dft", "known_error": "In our tests on 44 magnetic insulators of 3d metals, HSE06 missed the measured gap, mostly an edge of absorption, by 0.7 eV on average, and was usually too wide."}, "notes": ["Whether the gap is direct is judged in the zone of the magnetic cell, which is twice as large as the crystal's primitive cell and folds its bands.", "Excitations within a partly filled d shell can absorb light far below this gap.", "The remaining notes are on the crystal's structure and ground state.", "r²SCAN+U can choose the wrong magnetic order, or give one to a crystal that really has none."], "values": {"band_gap_eV": 5.76, "gap_type": "direct", "least_direct_gap_eV": 5.76, "sizes_of_the_largest_moments_within_atomic_spheres_μB": {"Ni": 1.76}}, "structure": {"cell": {"a": 6.63, "b": 6.62, "c": 3.101}, "sites": [["Zn", "2a", 0, 0, 0], ["Ni", "2c", 0.5, 0, 0.5], ["F", "4g", 0.3048, 0, 0], ["F", "4j", 0, 0.1981, 0.5]], "relaxed_in": "r²SCAN+U (U = 2.4 eV on Ni)", "starting_structure": "a calculated one from the Open Quantum Materials Database"}, "ground_state": {"method": "r²SCAN+U", "program": "dft", "energy_above_hull_meV_per_atom": 2, "band_gap_eV": 4.46, "magnetic_order": "antiferromagnetic"}, "run_times": {"this_property": ["HSE06 single point with band energies (12 atoms, 36 k-points, bands at 4 k-points, spin-polarised): 17 s on 16 vCPUs (AMD EPYC)."]}}